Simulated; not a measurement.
{"formula": "YScGa6", "space_group": "P4/mmm", "property": "electric field gradients and quadrupole couplings", "method": {"name": "r²SCAN", "program": "dft", "known_error": "In our tests on 74 crystals, 83 quadrupole couplings of various elements lay typically 10% from the measured ones, and within 25% four times in five, though small ones can be far off."}, "notes": ["The gradients are for atoms at rest. Vzz is the tensor's principal value of largest size. A coupling is the size of eQVzz/h, for the isotope's tabulated quadrupole moment Q (Stone, IAEA, INDC(NDS)-0833, 2021). A site's number counts its element's sites in the structure's order."], "caution": "Some of these results are doubtful; see the notes after them.", "values": {"sites": {"Y": {"Vzz_1e21_V_per_m2": 1.53, "asymmetry": 0.0}, "Sc": {"Vzz_1e21_V_per_m2": -0.77, "asymmetry": 0.0, "isotope": "45Sc", "quadrupole_coupling_size_MHz": 4.11, "highest_NQR_line_MHz": 0.882}, "Ga1": {"Vzz_1e21_V_per_m2": 7.54, "asymmetry": 0.0, "Vzz_axis": "along c", "isotope": "69Ga", "quadrupole_coupling_size_MHz": 31.2, "highest_NQR_line_MHz": 15.6}, "Ga2": {"Vzz_1e21_V_per_m2": 6.16, "asymmetry": 0.0, "Vzz_axis": "along c", "isotope": "69Ga", "quadrupole_coupling_size_MHz": 25.5, "highest_NQR_line_MHz": 12.7}, "Ga3": {"Vzz_1e21_V_per_m2": 6.97, "asymmetry": 0.01, "Vzz_axis": "at right angles to c", "isotope": "69Ga", "quadrupole_coupling_size_MHz": 28.8, "highest_NQR_line_MHz": 14.4}}}, "structure": {"cell": {"a": 4.166, "c": 8.305}, "sites": [["Y", "1a", 0, 0, 0], ["Sc", "1b", 0, 0, 0.5], ["Ga", "1c", 0.5, 0.5, 0], ["Ga", "1d", 0.5, 0.5, 0.5], ["Ga", "4i", 0, 0.5, 0.26]], "relaxed_in": "r²SCAN", "starting_structure": "a calculated one from the Alexandria database"}, "ground_state": {"method": "r²SCAN", "program": "dft", "energy_above_hull_meV_per_atom": 31, "magnetic_order": "none"}, "notes_on_the_results": {"notes": ["By Löwdin's projections, Ga1's p orbital along the axis of Vzz holds 0.55 electrons, and the two across it 0.72 each on average; Ga2's p orbital along the axis of Vzz holds 0.60 electrons, and the two across it 0.76 each on average; Ga3's p orbital along the axis of Vzz holds 0.57 electrons, and the two across it 0.74 each on average. These counts move charge from anions to cations, so they compare only between sites with like neighbours, and to about 0.03 electron. In our tests an imbalance of under 0.2 electron followed the gradient poorly.", "At Y and Sc, a coarser mesh of k-points may change the gradient by up to a quarter, or by 0.04 × 10²¹ V/m² where it is small."]}, "run_times": {"this_property": ["r²SCAN single point with electric field gradients (8 atoms, 2,744 k-points): 12 s on 16 vCPUs (AMD EPYC).", "r²SCAN single point with electric field gradients (8 atoms, 1,280 k-points): 21 s on 4 vCPUs (AMD EPYC).", "r²SCAN single point (8 atoms, 576 k-points): 20 s on 4 vCPUs (AMD EPYC).", "Together these used 5.9 vCPU-minutes."]}}